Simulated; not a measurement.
{"formula": "ScGeSbO6", "space_group": "P4_2nm", "property": "point defect", "of": {"defect": "Cr on Sc's site"}, "method": {"name": "HSE06 supercell at one k-point, with the atoms held where r²SCAN left them after a search in PBEsol, and corrected for its size", "program": "VASP 6.6.1, with our DFT code for the band gap and the permittivities, and pydefect 0.10.1 for the correction", "known_error": "Twelve levels of V to Ni in five semiconductors, none an oxide or halide, lay 0.2 eV too near the valence band on average and up to 0.75."}, "notes": ["Charges from +3 to −1 were calculated, in a supercell of 90 atoms whose images lie 10.3 Å apart. There, at one mean-value k-point, away from Γ, VASP relaxed 28 defect structures with PBEsol, and then, with r²SCAN, the best at each charge that the defect held. A relaxation stops, often at its first step in the second functional, once it is predicted to gain under 4 meV more in the first or 8 meV in the second, and that gain is counted. One that runs out of steps may have up to 50 meV left. The size correction (after Kumagai and Oba) uses a static permittivity of 12.4 to 14.9 by axis.", "VASP then ran HSE06 on six of the defect's structures and on the perfect cell, with the atoms held. Those are the states that were stable in r²SCAN or might become so, with any other spin that lay lowest in PBEsol but that neither of the two could hold, and the hybrid hasn't tested any other charge. The valence-band top is the perfect cell's highest level, moved by r²SCAN's step from its k-point to the true top, and the gap of 3.8 eV is HSE06's by our DFT code. These values leave out spin–orbit coupling, which hardly changes the ground state's gap.", "Only the nearest neighbours are listed, so longer bonds may be left out.", "The remaining notes are on the crystal's structure and ground state.", "The gap in r²SCAN is typically 20 to 30% too narrow, by our tests."], "caution": "Some of these results are doubtful; see the notes after them.", "values": {"host_band_gap_eV": 3.79, "stable_charges": [1, 0], "transition_levels": [{"charges": "+1/0", "above_valence_band_eV": 0.83, "below_conduction_band_eV": 2.96}]}, "structure": {"cell": {"a": 4.631, "c": 9.16}, "sites": [["Sc", "2a", 0, 0, 0], ["Ge", "2a", 0, 0, 0.332], ["Sb", "2a", 0, 0, 0.6668], ["O", "4c", 0.184, 0.184, 0.4934], ["O", "4c", 0.1955, 0.1955, 0.1784], ["O", "4c", 0.2069, 0.2069, 0.8257]], "relaxed_in": "r²SCAN", "starting_structure": "a calculated one from the Alexandria database"}, "ground_state": {"method": "r²SCAN", "program": "our DFT code", "energy_above_hull_meV_per_atom": 48, "magnetic_order": "none"}, "notes_on_the_results": {"notes": ["As the Fermi level rises through the gap, the defect's charge goes from +1 to 0. (+1/0) lies 0.83 eV above the valence-band top and 2.96 eV below the conduction-band bottom. No negative state was found to be stable in the gap.", "Counting from the valence-band top, the study from r²SCAN's energies, in the same gap, has (+2/+1) at 0.50 eV; (+1/0) at 1.36 eV.", "At a charge of +1, with two unpaired electrons and 90% of the atoms' spin on one Cr, it has 6 O at 1.94 Å, where Sc had 6 O at 2.08 Å. At a charge of 0, with three unpaired electrons and 97% of the atoms' spin on one Cr, it has 6 O at 1.99 Å, where Sc had 6 O at 2.08 Å.", "In HSE06 some of the charge is in a band at a charge of −1, so that state is left out.", "At a charge of −1 at least one starting structure didn't settle, or rearranged the whole cell, and is left out. Where Cr has a partly filled d or f shell, its levels are less sure, since its structures and spins come from semilocal functionals, and a hybrid too can misplace such a shell.", "HSE06 often makes so wide a gap too narrow, by a few tenths of an eV or, in the widest, by over 2 eV, so levels may lie further from one edge or both than is given, and one just inside the true gap may be missed.", "The remaining notes are on the crystal's structure and ground state.", "The crystal lies 48 meV per atom above another structure of this formula, one from our own calculations in space group P321."]}, "run_times": {"this_property": ["Our DFT code, r²SCAN single point (18 atoms, 75 k-points): 6 s on 4 vCPUs (AMD EPYC).", "Our DFT code, HSE06 single point (18 atoms, 75 k-points): 30 s on 16 vCPUs (AMD EPYC).", "Our DFT code, r²SCAN single point with band energies (18 atoms, 128 k-points, bands at 4 k-points): 9 s on 4 vCPUs (AMD EPYC).", "Our DFT code, r²SCAN DFPT Γ-point phonons, permittivity and Born charges with their ground state (18 atoms, 64 k-points, further k-points of its own for the field's response): 41 s on 16 vCPUs (AMD EPYC).", "pydefect, finite-size charge corrections, 34 runs: 2 to 3 s each on 4 vCPUs, summing to 71 s.", "Its runs, timed or not, include those on the perfect crystal, and the semilocal search for the defect's structures."]}}